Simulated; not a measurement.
{"formula": "Sc6Ga2C", "space_group": "Fm-3m", "property": "plasma frequency and Fermi velocity", "method": {"name": "r²SCAN", "program": "The DFT code and BoltzTraP2 26.3.1", "known_error": "In our tests on 28 metals, its plasma frequencies missed the measured ones by 13% in the median and were mostly too high, most of all in the magnets Fe and FeSn, at 1.7 and 2.6 times the measured."}, "notes": ["BoltzTraP2 interpolated the bands from 120 irreducible k-points. The sums over the Fermi surface are at 300 K, without spin–orbit coupling. The plasma frequency is Drude's, unscreened. All electrons are taken to have one mean free path λ, which isn't calculated. Correlations that make electrons heavier are left out.", "These are the figures of the magnetic order that is given, and can change much with that order."], "caution": "The crystal's structure or ground state is in some doubt; see the notes after the results.", "structure": {"cell": {"a": 8.867}, "sites": [["Sc", "24e", 0.247, 0, 0], ["Ga", "8c", 0.25, 0.25, 0.25], ["C", "4a", 0, 0, 0]], "relaxed_in": "r²SCAN", "starting_structure": "a calculated one from the Alexandria database"}, "values": {"plasma_frequency_eV": 2.22, "rms_fermi_velocity_1e5_m_per_s": 2.4, "resistivity_times_mean_free_path_1e-16_ohm_m2": 25.3, "spin_polarisation_of_current_percent": 25}, "ground_state": {"method": "r²SCAN", "program": "dft", "energy_above_hull_meV_per_atom": 33, "magnetic_order": "ferromagnetic", "kind_of_order_is_decided_in_this_method": false}, "notes_on_the_results": {"notes": ["The mean plasma frequency is 1.75 eV for the majority spin and 1.36 eV for the minority spin, which add in squares. In these sums the two spins have 0.39 and 0.24 states per eV and atom, with root-mean-square velocities of 2.40 and 2.40 × 10⁵ m/s. With one relaxation time, the current's spin polarisation is 25%, in favour of the majority spin.", "The remaining notes are on the crystal's structure and ground state.", "The magnetic order is undecided, since the lowest states are too close to rank with confidence. DFT often gives a metal weak moments that the real one lacks, so this one's may not be real."]}, "run_times": {"this_property": ["r²SCAN single point with band energies (9 atoms, 8×8×8 k-mesh, bands at 22 k-points, spin-polarised): 17 s on 4 vCPUs (AMD EPYC).", "r²SCAN single point with band energies, 4 runs (9 atoms, 8×8×8 k-mesh, spin-polarised): from 10 s (bands at 56 k-points) to 18 s (bands at 320 k-points) on 16 vCPUs (AMD EPYC), summing to 55 s.", "BoltzTraP2, band interpolation and Boltzmann transport, 3 runs (9 atoms, 11 bands): from 5 s (22 irreducible k-points) to 6 s (120 irreducible k-points) on 4 vCPUs (AMD EPYC), summing to 16 s.", "Together these used 17 vCPU-minutes."]}}